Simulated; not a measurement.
{"formula": "KFeH4P4O14", "space_group": "P-1", "property": "lattice thermal conductivity", "of": {"temperature_K": 300}, "method": {"name": "the phonons' Boltzmann equation with three-phonon, four-phonon and isotope scattering but none by spins, and wave-like tunnelling between branches, on forces from r²SCAN+U+rVV10", "program": "The DFT code, phono3py 4.13 and FourPhonon 1.3, with our own scripts for the force constants", "known_error": "Our test against measurement left out runs that failed such a check."}, "notes": ["The crystal is taken as perfectly ordered, and any mixing of its elements on one kind of site, as in a solid solution, would usually lower the conductivity, and greatly if their masses differ widely.", "The forces are those of the antiferromagnetic state that was calculated, at 0 K. Heat that the spins carry is left out, and so is their scattering of phonons. That scattering would lower the lattice's part, above all where the spins are disordered. In our test at 300 K, MnF₂, MnO and MnTe, and NiO and Fe₂O₃ with a U, came out at 0.7 to 1.4 times their measured conductivities, but Cr₂O₃ at 3.4 times.", "An element's sites are numbered in the order in which the structure lists them.", "Wavevectors q are in the reciprocal axes of the conventional cell.", "The remaining notes are on the crystal's structure and ground state.", "In our tests on oxides, the gap in r²SCAN with a U missed measured ones by 0.5 eV on average, and was about as often too wide as too narrow.", "r²SCAN+U+rVV10 can choose the wrong magnetic order, or give one to a crystal that really has none."], "caution": "Some of these results are doubtful; see the notes after them.", "values": {"conductivity_W_per_m_K": null}, "structure": {"cell": {"a": 4.953, "b": 7.377, "c": 7.704, "alpha": 82.73, "beta": 83.56, "gamma": 75.21}, "sites": [["K", "1a", 0, 0, 0], ["Fe", "1c", 0, 0.5, 0], ["H", "2i", 0.115, 0.7897, 0.4205], ["H", "2i", 0.3096, -0.0082, 0.6147], ["P", "2i", 0.3192, 0.2332, 0.32], ["P", "2i", 0.4184, 0.611, 0.2371], ["O", "2i", 0.1762, 0.2657, 0.1518], ["O", "2i", 0.1711, 0.1566, 0.482], ["O", "2i", 0.2596, 0.6361, 0.0751], ["O", "2i", 0.2716, 0.4096, 0.7992], ["O", "2i", 0.3016, 0.7797, 0.3474], ["O", "2i", 0.3578, 0.433, 0.3613], ["O", "2i", 0.3799, 0.8939, 0.7147]], "relaxed_in": "r²SCAN+U+rVV10 (U = 2.5 eV on Fe)", "starting_structure": "a calculated one from the Open Quantum Materials Database"}, "ground_state": {"method": "r²SCAN+U+rVV10", "program": "dft", "energy_above_hull_meV_per_atom": 0, "magnetic_order": "antiferromagnetic"}, "notes_on_the_results": {"notes": ["The conductivity isn't settled, since much of the heat would pass by tunnelling between modes, which this method overestimates in a crystal of weakly bound layers, chains or molecules.", "The solution itself came to 1.96 W/(m K), as a mean over directions. That and the figures below may be far off, and count as no values. The force constants were fitted to the forces in 70 randomly displaced supercells, with Born charges found by perturbation theory with PBEsol+U, on the crystal as relaxed in that, with a U of 3.5 eV on Fe.", "By direction, the solution came to 1.91 W/(m K) along a, 1.52 along b and 2.05 along c, and its principal values are 1.14, 2.09 and 2.64. The lowest lies 30° from b. The lowest isn't settled, since much of it is tunnelling between modes, which this method overestimates across weakly bound layers or chains.", "The heat capacity is 2.08 MJ/(m³ K). In displacements as large as classical thermal motion's, the cubic forces are 14% of the harmonic ones. The strongest bonds set that figure, which says little of a loosely held atom. Over all the modes, most of which carry little heat, the phonons' widths are on average 3.7% of their frequencies, and would be 2.1% without four-phonon scattering. Four-phonon collisions make 27% of the scattering of those that carry the heat.", "Half of the heat is carried by phonons below 55 cm⁻¹, and nine tenths below 228, in a spectrum that reaches 2999 and whose widest gap runs from 1335 to 2674. Half is carried by free paths of over 13 nm, in modes that hold 0.70% of the heat capacity. Half is carried by phonons that are faster than 2.9 km/s, and half by those that live longer than 4.3 ps. These medians follow whichever modes still carry the heat, so more scattering can raise them.", "By frequency, in steps of 50 cm⁻¹ from zero, the shares of the heat are 45, 28, 7, 6, 4, 2, 2 and 1%, with 4% above 400. By branch, counted from the lowest at each wavevector, the first 6 carry 22, 29, 17, 2, 2 and 1%, and the other 66 together 26%.", "These are the 8 modes with the largest shares of the heat on this mesh of 225 wavevectors, each with its number of equivalent wavevectors, its frequency, speed and lifetime, and their joint share: branch 2 at q = (1/9, 0, 0), ×2, 29 cm⁻¹, 5.1 km/s, 16 ps, 5.7%; branch 3 at q = (0, 1/5, 0), ×2, 55 cm⁻¹, 6.0 km/s, 6.8 ps, 4.1%; branch 3 at q = (0, 0, 1/5), ×2, 45 cm⁻¹, 5.4 km/s, 8.5 ps, 4.1%; branch 1 at q = (0, 1/5, 0), ×2, 21 cm⁻¹, 3.5 km/s, 14 ps, 2.9%; branch 2 at q = (1/9, 0, −1/5), ×2, 31 cm⁻¹, 4.2 km/s, 12 ps, 2.8%; branch 2 at q = (1/9, 1/5, 0), ×2, 36 cm⁻¹, 4.0 km/s, 10 ps, 2.5%; branch 3 at q = (1/9, 0, 0), ×2, 44 cm⁻¹, 5.6 km/s, 5.7 ps, 2.5%; branch 2 at q = (0, 0, 1/5), ×2, 36 cm⁻¹, 4.6 km/s, 6.8 ps, 2.4%. The modes nearest Γ also stand for the longer waves that the mesh misses, so their shares, and those of the lowest frequencies, depend on the mesh. The four-phonon rates are sampled at random, so the lifetime and share of a mode that is scattered mostly that way can be far off.", "It would be 40% higher without four-phonon scattering, the same with one isotope of each element, and the same by relaxation times, which treat every collision as resisting the flow. Tunnelling between modes gives 21% of it, or 0.40 W/(m K), which is left out of the shares of the heat above. Our own correction for the longest sound waves, which phono3py's mesh samples poorly, gives 15% of the conductivity. In grains of 100 nm, whose walls scatter every phonon, it is 1.67 W/(m K), or 85% as much. That includes 0.40 W/(m K) of tunnelling, which was calculated again with the walls' scattering added to the modes' widths. Of the heat in those grains, tunnelling aside, half is carried below 58 cm⁻¹ and nine tenths below 267, and the lowest three branches carry 62%. Tunnelling isn't calculated again for the mean values without four-phonon scattering and with one isotope of each element, but is held at 0.40 W/(m K).", "By the fitted force constants, the lowest optical mode at Γ is 73 cm⁻¹, with 84% of its kinetic energy on O (24% on O4 and 21% on O2) and 15% on P; and the lowest mode of the waves that double the cell, at q = (1/2, 1/2, 0), is 37 cm⁻¹, with 70% of its kinetic energy on O (22% on O4 and 15% on O1), 17% on P (14% on P1) and 13% on K. Under 40 cm⁻¹ the fit can be off by tens of cm⁻¹, and can hide a weak instability. A mode can be low because its atoms are heavy, so these shares needn't show which atom is held most loosely.", "The widths and the four-phonon share may be too high, and the conductivity too low, since the crystal has stiff bonds, with phonons up to 2999 cm⁻¹, and where such bonds swing, as in a molecular ion, this method can overstate four-phonon scattering. Hydrogen's zero-point motion is large, and its effect on the force constants is left out. In our test, r²SCAN gave LiH 1.5 times its measured conductivity, and NaH 3 times a pressed pellet's.", "A separate calculation of its harmonic spectrum, by frozen waves, found no imaginary mode at its own wavevectors."]}, "run_times": {"this_property": ["Drawing of randomly displaced supercells: 9 s on 4 vCPUs (AMD EPYC).", "r²SCAN+U+rVV10 single point, 74 runs (spin-polarised): from 21 s (144 atoms, 2 k-points) to 2.0 min (192 atoms, 4 k-points) on 16 vCPUs, summing to 63 min.", "PBEsol+U single point (48 atoms, 18 k-points, spin-polarised): 12 s on 16 vCPUs (AMD EPYC).", "PBEsol+U relaxation, 2 runs (48 atoms, spin-polarised): 30 s (18 k-points, 12 steps) and 51 s (75 k-points, 2 steps) on 16 vCPUs (AMD EPYC).", "PBEsol+U single point with band energies, 2 runs (48 atoms, 75 k-points, spin-polarised): 64 s (bands at 45 k-points) and 78 s (bands at 86 k-points) on 16 vCPUs (AMD EPYC).", "PBEsol+U DFPT permittivity and Born charges with their ground state (48 atoms, 32 k-points, further k-points of its own for the field's response, spin-polarised): 2.0 min on 16 vCPUs (AMD EPYC).", "phono3py and FourPhonon, phonon Boltzmann transport with three-phonon scattering and randomly sampled four-phonon processes, after a fit of force constants to given forces (24 atoms, 225 three-phonon q-points): 23 min on 16 vCPUs (Intel Xeon).", "Together these used 24 vCPU-hours."]}}